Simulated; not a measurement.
{"reaction": "Fe(iPr-amd)2 + NH3 → Fe(NH2)(iPr-amd) + HiPr-amd", "what": "Exchange of iPr-amd in bis(N,N'-diisopropylacetamidinato)iron with NH3, in the gas", "ligands": {"iPr-amd": "N,N'-diisopropylacetamidinato", "NH2": "amido"}, "about": "Each species is calculated as one uncharged molecule in vacuum, in its lowest form found, whatever its form in a real solid, liquid or vapour. Molecules are chosen to fill series, and some have never been made.", "series": ["Exchange of iPr-amd in M(iPr-amd)2 with NH3, in the gas", "Exchange of iPr-amd in Fe(iPr-amd)2 with a co-reactant, in the gas"], "method": {"program": "The DFT code, in Gaussian basis sets, with all electrons and scalar relativity (X2C).", "structures": "Shapes, conformers and spins were searched with the learned potential OrbMol-v2. The lowest few of each spin were then relaxed in PBE0-D3(BJ), which also gave the harmonic vibrations. That used x2c-TZVPPall on C and H, and the energies' basis on other atoms.", "energies": "Single points on those structures, each with a search for lower electronic states, in x2c-TZVPPall (quadruple zeta from K on) with added diffuse functions, and with no counterpoise correction. Open shells are unrestricted, and so is a singlet where that lowers it. Each species has the spin that is lowest in ωB97M-V, which is the main method. ωB97M(2) is a double hybrid. Its second-order term can fail badly for a partly filled d shell, above all in the first row.", "thermal_terms": "An ideal gas at 1 bar, of rigid rotors with PBE0-D3(BJ)'s unscaled harmonic vibrations. The entropy of modes under about 100 cm⁻¹ is damped by Grimme's formula. Only one conformer counts, so entropies and free energies of floppy molecules are rough. All the methods share these terms, and the spin–orbit shift.", "charges_and_bond_orders": "Intrinsic charges and spin populations come from the DFT code's own form of intrinsic atomic orbitals, and bond orders are Wiberg–Mayer indices in similar orbitals.", "spin_orbit_coupling": "Only degenerate radicals' first-order lowering is counted, from their PBE0 orbitals, or for a free atom from the DFT code's built-in PBE atom."}, "check_against_measurements": "This reaction counts as unchecked, as the check had too few cases like it. On 30 measured exchange enthalpies (nearly all the mean, per ligand, of replacing all of a centre's halides, methyls or hydrides with HF or water), ωB97M-V is off by a mean of 5 kJ/mol (11%), and passes the marks that were set beforehand.", "check_of_the_search": "Of 139 random reactions that were searched again, with 2.5 times the effort and other random starts, 0 of 263 species and 2 of 32 saddles came out over 4 kJ/mol lower. The largest fall in a barrier was 41 kJ/mol (13%). The reaction enthalpies moved by a mean of 0.1 kJ/mol (0.04%). That leaves out 1 whose repeat hadn't ended.", "products_less_reactants": {"enthalpy_at_298_K_kJ_per_mol": {"ωB97M-V": 87.5, "PBE0-D3(BJ)": 85.9, "r²SCAN-D4": 84.1, "ωB97M(2)": 93.1}, "agreement": "The 4 values agree on its sign. They span 9 kJ/mol, or 10% of ωB97M-V's.", "its_parts_kJ_per_mol": {"ωB97M-V electronic energy": 87.6, "spin–orbit shift": 0.0, "PBE0-D3(BJ) zero-point energy": 2.5, "heating to 298 K": -2.6}, "PBE0-D3(BJ)_entropy_at_298_K_J_per_mol_K": 77, "ωB97M-V_Gibbs_energy_at_1_bar_kJ_per_mol": {"298 K": 64, "500 K": 47, "700 K": 28}, "D3(BJ)_dispersion's_part_of_PBE0's_value_kJ_per_mol": 20.4}, "barrier": {"path": "One step, in the reactant's spin, in which one molecule of the co-reactant binds to the centre, and passes a hydrogen to the leaving ligand's donor atom. No other mechanism was searched, and one may be faster. Any complex of the two reactants isn't calculated here. Where a Lewis acid meets a base such as NH3 or H2O, the barrier from their complex can be higher by 100 kJ/mol or more.", "search": "It's the lowest found in 48 tries with the learned potential OrbMol-v2, refined in PBE0-D3(BJ). Only the potential's own saddle, which lies close by, was followed downhill to both sides.", "check_against_measurements": "This kind of step is unchecked, as the check had no such case. A check on 9 measured activation energies (of β-hydride elimination from alkyls of B, Al and Ga, and of the decay of SiH4, Si2H6 and GeH4) missed its marks, as only 5 gave a saddle in PBE0. With ωB97M-V added for such saddles, 9 of the same cases give one, and ωB97M-V is off by a mean of 10 kJ/mol (6.3%), and most on Si2H6, whose saddle lies under its products. Its changes between like molecules are 83% off, and too few are clear for a verdict.", "notes": ["The saddle lies below the separate reactants, which first bind to each other.", "In enthalpy the saddle lies below the separate products, so parting those takes more than this barrier."], "from_the_separate_reactants_to_the_saddle_without_tunnelling": {"enthalpy_at_298_K_kJ_per_mol": {"ωB97M-V": -12.2, "PBE0-D3(BJ)": -24.6, "r²SCAN-D4": -24.5, "ωB97M(2)": -8.0}, "agreement": "The 4 values agree on its sign. They span 17 kJ/mol, or 136% of ωB97M-V's.", "its_parts_kJ_per_mol": {"ωB97M-V electronic energy": -5.6, "spin–orbit shift": 0.0, "PBE0-D3(BJ) zero-point energy": -0.7, "heating to 298 K": -5.8}, "PBE0-D3(BJ)_entropy_at_298_K_J_per_mol_K": -160, "ωB97M-V_Gibbs_energy_at_1_bar_kJ_per_mol": {"298 K": 35, "500 K": 68, "700 K": 99}, "D3(BJ)_dispersion's_part_of_PBE0's_value_kJ_per_mol": -21.7}, "saddle_in_PBE0-D3(BJ)": {"imaginary_wavenumber_cm⁻¹": 1103, "breaking": [{"bond": "N–H", "length_Å": 1.313, "order": 0.44}, {"bond": "Fe–N", "length_Å": 2.986, "order": 0.02}], "forming": [{"bond": "N–H", "length_Å": 1.272, "order": 0.45}, {"bond": "Fe–N", "length_Å": 2.011, "order": 0.4}], "moving_hydrogen's_intrinsic_charge_e": 0.28, "centre's_intrinsic_charge_e": 1.23, "atoms_Å": "Fe 0.000 0.000 0.000; C -2.389 2.814 -1.030; C -1.456 2.170 -2.049; C -2.214 1.170 -2.911; N -0.378 1.493 -1.381; C 0.855 1.953 -1.279; C 1.324 3.200 -1.972; N 1.613 1.198 -0.491; C 3.024 1.406 -0.287; C 3.852 0.846 -1.439; C 3.426 0.761 1.029; H -2.788 2.045 -0.363; H -3.229 3.317 -1.516; H -1.855 3.544 -0.419; H -1.071 2.961 -2.707; H -3.067 1.638 -3.408; H -1.558 0.742 -3.670; H -2.582 0.353 -2.286; H 2.364 3.423 -1.749; H 1.220 3.091 -3.053; H 0.715 4.054 -1.670; H 3.245 2.479 -0.201; H 4.921 1.003 -1.275; H 3.674 -0.227 -1.541; H 3.578 1.318 -2.385; H 3.228 -0.313 0.999; H 4.489 0.907 1.231; H 2.852 1.184 1.854; C -4.717 -1.284 -0.333; C -3.830 -1.936 0.723; C -4.187 -1.421 2.109; N -2.432 -1.667 0.475; C -1.691 -2.303 -0.415; C -2.231 -3.502 -1.153; N -0.460 -1.872 -0.647; C 0.442 -2.585 -1.537; C 0.647 -1.798 -2.825; C 1.767 -2.824 -0.828; H -5.774 -1.480 -0.138; H -4.560 -0.203 -0.332; H -4.480 -1.651 -1.333; H -4.024 -3.016 0.723; H -3.565 -1.891 2.871; H -4.034 -0.341 2.169; H -5.233 -1.629 2.337; H -2.082 -3.390 -2.227; H -1.706 -4.407 -0.841; H -3.290 -3.650 -0.971; H 0.033 -3.564 -1.799; H 1.340 -2.314 -3.493; H 1.056 -0.809 -2.601; H -0.300 -1.653 -3.348; H 2.216 -1.870 -0.543; H 1.620 -3.412 0.079; H 2.470 -3.352 -1.476; N -1.005 0.058 1.741; H -1.830 -0.795 1.180; H -1.433 0.928 2.031; H -0.577 -0.349 2.563"}}, "rates": {"method": "Transition-state theory for this one path, with no tunnelling or recrossing, for a free precursor molecule in 100 Pa of the co-reactant. It's capped where the step or its reverse would outrun the collisions of hard spheres 5 Å across. Where the two bind by over about 90 kJ/mol, most of the precursor can be held as their complex, and reacts more slowly than this. It's the forward rate alone, in the high-pressure limit, so a small molecule at a reactor's pressure can be far slower, and a surface far faster. The rates aren't checked against measurements, and an error of 10 kJ/mol changes one 8-fold at 300 °C. The methods share their entropies, whose error can be tenfold too, and isn't in the spread.", "200 °C": {"log10_of_the_rate_per_s": {"ωB97M-V": 1.2, "PBE0-D3(BJ)": 1.4, "r²SCAN-D4": 1.6, "ωB97M(2)": 0.6}, "spread_across_methods_in_powers_of_ten": 1.0, "in_ωB97M-V": {"set_by": "the products' parting", "ΔH_kJ_per_mol": 88, "log10_of_the_prefactor_of_exp(−ΔH/RT)_per_s": 10.9}}, "300 °C": {"log10_of_the_rate_per_s": {"ωB97M-V": 2.9, "PBE0-D3(BJ)": 3.1, "r²SCAN-D4": 3.3, "ωB97M(2)": 2.4}, "spread_across_methods_in_powers_of_ten": 0.8, "in_ωB97M-V": {"set_by": "the saddle", "ΔH_kJ_per_mol": -11, "log10_of_the_prefactor_of_exp(−ΔH/RT)_per_s": 1.8}}, "400 °C": {"log10_of_the_rate_per_s": {"ωB97M-V": 2.8, "PBE0-D3(BJ)": 3.7, "r²SCAN-D4": 3.7, "ωB97M(2)": 2.5}, "spread_across_methods_in_powers_of_ten": 1.3, "in_ωB97M-V": {"set_by": "the saddle", "ΔH_kJ_per_mol": -10, "log10_of_the_prefactor_of_exp(−ΔH/RT)_per_s": 2.0}}}, "species": [{"species": "Fe(iPr-amd)2", "name": "bis(N,N'-diisopropylacetamidinato)iron", "formula": "C16H34FeN4", "spin": "quintet", "⟨S²⟩_in_ωB97M-V": 6.017, "spins_tried": ["singlet", "triplet", "quintet"], "electronic_energies_of_other_low_spins_over_this_one_kJ_per_mol": {"triplet": {"ωB97M-V": 45.3, "PBE0-D3(BJ)": 59.5, "r²SCAN-D4": 41.4, "ωB97M(2)": 22.2}}, "starts_relaxed": {"by the learned potential": 70, "by DFT, until clearly higher": 5}, "in_PBE0-D3(BJ)": {"bonds_to_the_centre": [{"ligand": "iPr-amd", "count": 2, "binds": "by 2 of its 2 possible donor atoms", "distances_Å": {"Fe–N": [2.032, 2.037]}, "sum_of_those_bonds'_orders": 0.7, "ligand's_intrinsic_charge_e": -0.6}], "angles_degrees": {"N–Fe–N": [66, 130, 140]}, "centre's_charge_e": {"intrinsic": 1.2, "Bader": 1.3}, "centre's_intrinsic_spin_population": 3.67, "dipole_moment_D": 0.05, "highest_filled_level_eV": -4.99, "orbital_gap_eV": 4.72, "zero_point_energy_kJ_per_mol": 1279.6, "entropy_at_298_K_J_per_mol_K": 762, "strongest_harmonic_infrared_bands_[cm⁻¹,km/mol]": [[1460, 202], [1541, 190], [1565, 1090], [3039, 186], [3119, 392]], "atoms_Å": "Fe 0.000 0.000 0.000; C 1.042 0.381 -3.492; C 1.595 1.414 -2.524; C 3.087 1.200 -2.296; N 0.859 1.323 -1.289; C 0.757 2.294 -0.393; C 1.227 3.702 -0.604; N 0.191 1.885 0.734; C -0.200 2.766 1.804; C -0.040 2.034 3.126; C -1.638 3.241 1.620; H 1.153 -0.622 -3.071; H 1.569 0.414 -4.447; H -0.020 0.553 -3.671; H 1.455 2.403 -2.982; H 3.644 1.245 -3.235; H 3.493 1.954 -1.620; H 3.254 0.219 -1.843; H 2.007 3.948 0.119; H 1.625 3.852 -1.604; H 0.406 4.404 -0.447; H 0.452 3.650 1.827; H -0.337 2.665 3.966; H -0.663 1.137 3.132; H 0.996 1.722 3.271; H -2.310 2.379 1.600; H -1.947 3.902 2.432; H -1.757 3.777 0.676; C -2.973 -0.718 -2.017; C -2.764 -1.617 -0.810; C -3.797 -1.322 0.272; N -1.424 -1.421 -0.320; C -0.749 -2.292 0.417; C -1.194 -3.696 0.698; N 0.379 -1.785 0.894; C 1.385 -2.558 1.576; C 2.411 -3.105 0.589; C 2.055 -1.682 2.621; H -3.979 -0.835 -2.426; H -2.837 0.328 -1.732; H -2.248 -0.950 -2.799; H -2.902 -2.655 -1.144; H -3.665 -1.982 1.131; H -3.682 -0.293 0.620; H -4.815 -1.448 -0.104; H -0.428 -4.407 0.384; H -1.343 -3.833 1.771; H -2.122 -3.938 0.188; H 0.922 -3.409 2.095; H 3.184 -3.686 1.098; H 2.892 -2.277 0.062; H 1.937 -3.744 -0.159; H 2.511 -0.813 2.139; H 1.324 -1.317 3.344; H 2.835 -2.229 3.155"}}, {"species": "NH3", "name": "ammonia", "formula": "H3N", "smiles": "N", "spin": "singlet"}, {"species": "Fe(NH2)(iPr-amd)", "name": "amido(N,N'-diisopropylacetamidinato)iron", "formula": "C8H19FeN3", "spin": "quintet", "⟨S²⟩_in_ωB97M-V": 6.014, "spins_tried": ["singlet", "triplet", "quintet"], "starts_relaxed": {"by the learned potential": 46, "by DFT, until clearly higher": 5}, "in_PBE0-D3(BJ)": {"bonds_to_the_centre": [{"ligand": "NH2", "count": 1, "distances_Å": {"Fe–N": 1.854}, "bond_order": 0.72, "relaxed_force_constant_N_per_m": 312, "ligand's_intrinsic_charge_e": -0.61}, {"ligand": "iPr-amd", "count": 1, "binds": "by 2 of its 2 possible donor atoms", "distances_Å": {"Fe–N": [2.028, 2.031]}, "sum_of_those_bonds'_orders": 0.7, "ligand's_intrinsic_charge_e": -0.58}], "angles_degrees": {"N–Fe–N": [66, 147]}, "centre's_charge_e": {"intrinsic": 1.19, "Bader": 1.25}, "centre's_intrinsic_spin_population": 3.7, "dipole_moment_D": 2.89, "highest_filled_level_eV": -5.51, "orbital_gap_eV": 4.49, "zero_point_energy_kJ_per_mol": 703.3, "entropy_at_298_K_J_per_mol_K": 565, "strongest_harmonic_infrared_bands_[cm⁻¹,km/mol]": [[660, 156], [1362, 124], [1459, 122], [1560, 675], [3122, 136]], "atoms_Å": "Fe 0.000 0.000 0.000; N 1.470 -1.118 -0.164; H 1.505 -1.974 -0.695; H 2.374 -0.966 0.255; C 0.973 2.941 1.915; C -0.526 2.718 1.816; C -1.114 2.373 3.179; N -0.772 1.674 0.852; C -1.923 1.479 0.222; C -3.120 2.371 0.351; N -1.915 0.392 -0.538; C -3.009 -0.002 -1.391; C -2.865 0.600 -2.784; C -3.060 -1.519 -1.461; H 1.205 3.740 2.621; H 1.466 2.028 2.261; H 1.390 3.203 0.942; H -0.977 3.660 1.473; H -2.195 2.233 3.120; H -0.676 1.442 3.547; H -0.911 3.162 3.906; H -3.502 2.642 -0.633; H -3.918 1.844 0.878; H -2.889 3.279 0.901; H -3.959 0.344 -0.962; H -3.694 0.303 -3.430; H -1.933 0.260 -3.241; H -2.836 1.690 -2.743; H -2.128 -1.907 -1.881; H -3.187 -1.949 -0.466; H -3.882 -1.856 -2.095"}}, {"species": "HiPr-amd", "name": "N,N'-diisopropylacetamidine", "formula": "C8H18N2", "smiles": "CC(=NC(C)C)NC(C)C", "spin": "singlet"}], "run_times": ["search over shapes, conformers and spins, with the learned potential OrbMol-v2, 4 runs (4 to 55 atoms): 11 to 932 s each on 4 vCPUs (AMD EPYC).", "PBE0-D3(BJ) relaxations and vibrations, in the DFT code (55 atoms): 5,247 s on 32 vCPUs (AMD EPYC).", "single points in four functionals, with PBE0's charges and bond orders, in the DFT code, 3 runs (55 to 59 atoms): 834 to 1,243 s each on 32 vCPUs (AMD EPYC).", "PBE0-D3(BJ) relaxations and vibrations, in the DFT code (4 atoms): 7 s on 4 vCPUs (AMD EPYC).", "single points in four functionals, with PBE0's charges and bond orders, in the DFT code (4 atoms): 15 s on 4 vCPUs (AMD EPYC).", "PBE0-D3(BJ) relaxations and vibrations, in the DFT code, 2 runs (28 to 31 atoms): 95 to 2,429 s each on 16 vCPUs (AMD EPYC).", "single points in four functionals, with PBE0's charges and bond orders, in the DFT code, 2 runs (28 to 31 atoms): 60 to 452 s each on 16 vCPUs (AMD EPYC).", "search for the saddle point, with the learned potential OrbMol-v2 (59 atoms): 5,780 s on 4 vCPUs (AMD EPYC).", "PBE0-D3(BJ) saddle search and vibrations, in the DFT code (59 atoms): 1,918 s on 32 vCPUs (AMD EPYC)."]}